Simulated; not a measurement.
{"formula": "CsRbSiO2S", "space_group": "C2/m", "property": "effective masses", "method": {"name": "r²SCAN+rVV10 without spin–orbit coupling or phonons, as the bare bands' conductivity masses, averaged over each edge's carriers at 300 K", "program": "The DFT code and BoltzTraP2 26.3.1", "known_error": "We have no test on bands as narrow as its holes', whose masses depend strongly on the functional, and whose real carriers often hop as small polarons, while in our tests the electrons' masses of 12 semiconductors were 8% off HSE06's."}, "notes": ["A carrier's mass is the harmonic mean over directions.", "The distance to the next band is the least at one k-point, among the states within 0.1 eV of the edge.", "Coordinates of k are in the reciprocal axes of the conventional cell.", "The remaining notes are on the crystal's structure and ground state.", "The gap in r²SCAN+rVV10 is typically 20 to 30% too narrow, by our tests."], "structure": {"cell": {"a": 12.746, "b": 6.605, "c": 8.531, "beta": 126.12}, "sites": [["Cs", "4i", 0.0889, 0, 0.3169], ["Rb", "4i", 0.3544, 0, 0.2564], ["Si", "4i", 0.3984, 0, 0.8348], ["O", "4g", 0, 0.3207, 0], ["O", "4i", 0.3912, 0, 0.6427], ["S", "4i", 0.2189, 0, 0.7916]], "relaxed_in": "r²SCAN+rVV10", "starting_structure": "a calculated one from the Open Quantum Materials Database"}, "values": {"electron_mass_mₑ": 0.4, "electron_masses_by_direction_mₑ": {"at 7° from a": 0.35, "along b": 0.41, "at 7° from the normal to the ab plane": 0.47}, "electron_density_of_states_mass_mₑ": 0.4, "effective_density_of_conduction_states_at_300_K_per_cm3": 6.3e+18, "conduction_bottom_at": "Γ", "distance_to_the_next_conduction_band_eV": 1.44, "hole_mass_mₑ": 13, "hole_masses_by_direction_mₑ": {"at 14° from the normal to the bc plane": 9.2, "at 14° from c": 12, "along b": 25}, "hole_density_of_states_mass_mₑ": 12, "effective_density_of_valence_states_at_300_K_per_cm3": 1.1e+21, "valence_top_at": "near k = (0, 0.28, 0)", "distance_to_the_next_valence_band_eV": 0.0}, "ground_state": {"method": "r²SCAN+rVV10", "program": "dft", "energy_above_hull_meV_per_atom": 72, "magnetic_order": "none"}, "run_times": {"this_property": ["r²SCAN+rVV10 single point with band energies, 6 runs (12 atoms, 36 k-points): from 4 s (bands at 57 k-points) to 20 s (bands at 320 k-points) on 16 vCPUs, summing to 75 s.", "r²SCAN+rVV10 single point with band energies (12 atoms, 36 k-points, bands at 1 k-point): 15 s on 4 vCPUs (Intel Xeon).", "BoltzTraP2, band interpolation and Boltzmann transport (12 atoms, 5 bands, 580 irreducible k-points): 23 s on 4 vCPUs (Intel Xeon).", "Together these used 23 vCPU-minutes."]}}